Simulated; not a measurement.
{"material": "amorphous SiO₂/largely crystalline HfO₂ with an oxide layer of 75% Ca and 25% P", "family": "dipole layers between amorphous silica and largely crystalline hafnia", "design": {"dopant": "P", "codopant": "Ca", "share": 75}, "added_cations_1e14_per_cm2": {"Ca": 5.44, "P": 1.81}, "method": "Learned potentials made this structure. NEP89 quenched the two films, and PET-MAD relaxed them, and then, with every mass set to 25 u, melted the middle of the stack at 5000 K, held it at 3200 K for 4.5 ps, cooled it to 1400 K in 9 ps and then to 100 K, and relaxed it. r²SCAN at 500 eV (PAW, Γ point, dipole correction) then relaxed it for up to 12 steps, towards 0.12 eV/Å. Atoms tagged 0 stayed where the potentials put them, and those tagged 2 moved as one body. The undoped stacks' and crystalline oxides' values were calculated beforehand in the DFT code, with the same PAW files. A threshold shift is the vacuum step of a blank, which is the same stack with a layer of HfO₂, less this stack's. In trials with P alone, no chain of bonds joined the silica to the hafnia in 3 of 16 cells. The shift of such a cell is that of two separate faces with the oxide between them, and not of a bonded gate stack.", "check_against_measurements": "This method missed its check: for six elements, differences between mean shifts were 0.32 V off, where 0.25 was allowed and predicting no change gives 0.44. That supports a large change's direction, and not its size. The other quantities are unchecked. No measured shift was compared for Ca. No measured shift was compared for P.", "limits": "There is no silicon channel, gate metal or fixed charge, and the layer was put at the interface by hand. The potentials have no explicit long-range electrostatics. PET-MAD's energies favour large dipoles more than r²SCAN's do, so it probably exaggerates differences between layers. The slab's free faces can set its gap. The melt's height is fixed by an assumed volume for each oxide, which the added thickness mostly repeats.", "note": "This is one small glass. Its step scatters from glass to glass by 0.6 to 1.2 V, depending on the layer, so only the mean of many is a prediction. A state's shares are as the DFT code divides it among the atoms, and another division would give other shares.", "zero_of_the_shifts": "The blank only adds HfO₂ to HfO₂, which should shift nothing, yet its vacuum step lies 0.26 ± 0.05 V from that of the stack with no layer, for an unknown cause. So the zero of these shifts is unsure by about that much, and those from the blank were mostly more negative than the measured ones.", "threshold_shift_of_all_cells_V": {"mean": -0.69, "standard_error": 0.088, "cells": 128, "mean_from_the_stack_with_no_layer": -0.425}, "r2SCAN": {"vacuum_step_hafnia_less_silica_eV": -1.612, "slab_gap_eV": 4.144, "highest_filled_state_shares": {"O": 0.94, "Si": 0.04, "Hf": 0.0, "Ca": 0.02, "P": 0.0}, "lowest_empty_state_shares": {"O": 0.4, "Si": 0.0, "Hf": 0.6, "Ca": 0.0, "P": 0.0}, "threshold_shift_V": -0.284, "largest_force_left_eV_per_angstrom": 0.798, "dopants": {"Ca": {"effective_coordination_number": 4.86, "oxygen_bond_angstrom": 2.34, "share_of_its_oxygens_on_Si": 0.5, "share_of_its_oxygens_on_Hf": 0.5}, "P": {"effective_coordination_number": 3.93, "oxygen_bond_angstrom": 1.537, "share_of_its_oxygens_on_Si": 0.25, "share_of_its_oxygens_on_Hf": 0.38}}, "Si_O_Si_bridges": 42, "oxygens_on_one_Si": 12, "O_O_bonds": 0}, "structure_from_the_learned_potentials": {"cell_angstrom": [10.5, 10.5, 29.0], "elements": "O O O O Si Si O Si Si Si Si O O Si O O O O Si O O O Si O O O Si Si O Si Si Si Si O O O O Si O O O Si O Si O O O O Si O O O O O O Si Si O Si O O O O O Si O O O O Si O O Hf O O O O O O O O O O O O O O Hf O Hf O Hf O O Hf O O O O O Hf Hf O Hf O O O O O Hf O Hf Hf Hf O Hf O Hf O Hf O O O O O O Hf Hf Hf O Hf O O O Hf Hf Hf O O O O Hf Hf O O Ca Ca O Ca O O P O Ca O O Ca O P O Ca O O", "tags": "1110011010111111010010010010010001010111011110111000001101001110101001011121111211222112221122121211212122222221122212121212111222121121211211121111111111111111111", "positions_angstrom": [[1.964, 3.831, 11.099], [8.64, 7.956, 11.19], [0.552, 1.085, 18.375], [1.158, 9.436, 7.268], [10.282, 9.322, 8.074], [6.301, 6.836, 14.311], [5.951, 0.502, 14.747], [3.871, 9.848, 6.582], [1.112, 4.08, 15.41], [7.702, 5.45, 6.534], [3.058, 0.745, 9.177], [1.676, 4.235, 13.825], [1.139, 6.161, 11.912], [9.515, 1.255, 12.825], [4.477, 7.12, 10.864], [10.099, 3.634, 15.382], [6.388, 6.367, 6.335], [9.086, 0.078, 11.742], [8.786, 3.986, 8.927], [4.925, 8.612, 6.412], [10.387, 4.115, 9.345], [4.45, 1.598, 8.904], [5.206, 7.167, 7.096], [7.291, 2.362, 16.144], [5.641, 7.363, 8.66], [8.546, 9.056, 5.494], [4.028, 7.052, 12.384], [4.771, 2.083, 7.391], [7.656, 3.997, 5.8], [1.485, 3.7, 9.474], [1.164, 9.407, 5.656], [3.706, 4.853, 7.991], [9.131, 0.048, 5.898], [4.822, 4.968, 9.257], [3.899, 6.18, 7.055], [9.052, 5.312, 11.73], [9.299, 10.493, 7.527], [8.021, 6.566, 11.733], [5.519, 9.431, 19.568], [2.821, 8.123, 12.492], [9.624, 7.906, 7.614], [9.682, 9.202, 11.149], [5.099, 7.54, 13.48], [8.431, 3.779, 11.717], [2.633, 0.207, 10.565], [0.422, 7.996, 5.248], [1.953, 2.206, 8.962], [6.792, 6.111, 10.766], [5.474, 6.349, 9.868], [3.931, 3.467, 7.159], [6.352, 2.299, 7.258], [4.395, 0.877, 6.348], [0.125, 0.099, 5.191], [2.744, 9.601, 5.398], [7.918, 3.532, 10.195], [1.991, 4.853, 12.366], [9.46, 7.758, 5.978], [9.593, 2.698, 12.05], [7.792, 2.586, 6.605], [8.871, 6.288, 5.758], [5.833, 5.442, 14.886], [7.19, 3.746, 12.713], [7.557, 6.721, 13.277], [8.246, 1.367, 5.615], [7.454, 1.024, 15.206], [8.867, 2.793, 7.816], [1.977, 2.896, 16.187], [2.251, 5.004, 8.69], [7.91, 5.144, 8.14], [1.29, 7.576, 12.675], [3.472, 9.816, 8.17], [10.312, 9.39, 9.677], [2.051, 2.489, 18.205], [0.324, 9.328, 19.6], [1.433, 9.468, 23.806], [3.107, 0.721, 18.135], [1.559, 5.485, 16.248], [5.738, 2.522, 19.941], [8.018, 5.873, 16.411], [6.675, 5.969, 23.809], [2.66, 7.693, 18.114], [3.166, 4.301, 18.154], [1.747, 7.717, 21.99], [9.49, 9.472, 23.757], [9.487, 5.976, 23.764], [8.163, 7.868, 17.759], [3.08, 9.462, 20.108], [5.528, 0.72, 23.378], [4.278, 4.227, 21.796], [8.12, 5.973, 22.287], [8.402, 9.354, 20.182], [4.43, 7.713, 19.551], [4.277, 0.72, 21.791], [7.003, 4.222, 21.993], [6.861, 5.874, 18.395], [7.002, 0.721, 21.993], [4.734, 2.715, 14.571], [4.233, 5.98, 23.754], [5.726, 4.245, 17.928], [4.6, 1.19, 12.674], [5.531, 4.221, 23.381], [4.587, 0.714, 19.606], [7.001, 7.721, 21.996], [4.522, 4.181, 19.711], [1.75, 0.72, 21.989], [9.53, 0.721, 21.803], [9.489, 2.471, 23.758], [6.676, 9.471, 23.809], [1.748, 4.223, 21.984], [2.865, 9.469, 22.273], [4.234, 9.472, 23.746], [9.504, 0.533, 19.683], [1.883, 9.658, 18.416], [0.285, 0.719, 23.384], [9.529, 4.223, 21.804], [5.527, 7.72, 23.382], [0.108, 7.022, 17.919], [0.286, 4.22, 23.385], [8.261, 6.083, 20.018], [0.283, 7.718, 23.388], [1.173, 9.454, 16.514], [1.432, 5.966, 23.807], [0.322, 6.023, 20.122], [1.432, 2.473, 23.8], [5.535, 7.318, 17.895], [3.081, 2.506, 20.066], [7.052, 2.42, 18.27], [2.868, 5.971, 22.276], [8.118, 9.471, 22.285], [4.235, 2.472, 23.745], [9.531, 4.343, 19.737], [6.676, 2.471, 23.805], [9.464, 7.769, 15.535], [3.078, 5.963, 20.128], [8.12, 2.471, 22.284], [0.893, 7.549, 16.13], [2.867, 2.472, 22.271], [5.599, 1.075, 17.896], [8.695, 2.467, 20.161], [9.53, 7.718, 21.803], [5.6, 5.912, 19.987], [1.698, 5.799, 18.635], [9.601, 7.694, 19.647], [4.277, 7.719, 21.793], [6.945, 7.89, 15.479], [7.963, 4.1, 14.898], [6.657, 9.625, 17.572], [0.363, 0.872, 13.582], [10.452, 0.89, 15.84], [8.208, 4.186, 18.293], [0.419, 8.791, 12.12], [8.217, 7.367, 16.278], [1.17, 7.332, 14.22], [4.308, 4.297, 16.092], [8.298, 1.523, 13.892], [3.436, 0.462, 14.751], [5.086, 3.372, 12.338], [0.655, 3.916, 18.681], [4.624, 1.208, 14.221], [3.559, 5.453, 12.584], [2.385, 0.102, 12.688], [8.195, 0.774, 18.299], [8.288, 10.373, 15.886]]}, "structure_after_r2SCAN": {"cell_angstrom": [10.5, 10.5, 29.0], "elements": "O O O O Si Si O Si Si Si Si O O Si O O O O Si O O O Si O O O Si Si O Si Si Si Si O O O O Si O O O Si O Si O O O O Si O O O O O O Si Si O Si O O O O O Si O O O O Si O O Hf O O O O O O O O O O O O O O Hf O Hf O Hf O O Hf O O O O O Hf Hf O Hf O O O O O Hf O Hf Hf Hf O Hf O Hf O Hf O O O O O O Hf Hf Hf O Hf O O O Hf Hf Hf O O O O Hf Hf O O Ca Ca O Ca O O P O Ca O O Ca O P O Ca O O", "tags": "1110011010111111010010010010010001010111011110111000001101001110101001011121111211222112221122121211212122222221122212121212111222121121211211121111111111111111111", "positions_angstrom": [[1.898, 3.756, 11.059], [8.566, 7.85, 11.031], [0.41, 0.503, 18.411], [1.158, 9.436, 7.268], [10.282, 9.322, 8.074], [6.129, 6.68, 14.162], [5.752, 0.394, 14.836], [3.871, 9.848, 6.582], [1.023, 3.84, 15.308], [7.702, 5.45, 6.534], [3.066, 0.749, 9.175], [1.727, 3.935, 13.773], [0.98, 6.008, 12.003], [9.378, 1.11, 12.829], [4.416, 7.082, 10.855], [9.975, 4.176, 15.164], [6.388, 6.367, 6.335], [8.946, -0.045, 11.737], [8.786, 3.986, 8.927], [4.925, 8.612, 6.412], [10.385, 4.119, 9.326], [4.45, 1.598, 8.904], [5.206, 7.167, 7.096], [7.338, 1.959, 16.256], [5.641, 7.363, 8.66], [8.546, 9.056, 5.494], [3.88, 7.007, 12.339], [4.771, 2.083, 7.391], [7.656, 3.997, 5.8], [1.475, 3.677, 9.431], [1.164, 9.407, 5.656], [3.706, 4.853, 7.991], [9.131, 0.048, 5.898], [4.807, 4.956, 9.23], [3.899, 6.18, 7.055], [8.936, 5.229, 11.79], [9.299, 10.493, 7.527], [7.943, 6.503, 11.674], [5.295, 8.803, 19.382], [2.641, 8.032, 12.442], [9.624, 7.906, 7.614], [9.589, 9.112, 11.105], [4.903, 7.49, 13.487], [8.341, 3.686, 11.732], [2.666, 0.221, 10.582], [0.422, 7.996, 5.248], [1.944, 2.178, 8.922], [6.726, 6.014, 10.733], [5.43, 6.327, 9.849], [3.931, 3.467, 7.159], [6.352, 2.299, 7.258], [4.395, 0.877, 6.348], [0.125, 0.099, 5.191], [2.744, 9.601, 5.398], [7.928, 3.488, 10.181], [1.895, 4.717, 12.354], [9.46, 7.758, 5.978], [9.48, 2.577, 12.109], [7.792, 2.586, 6.605], [8.871, 6.288, 5.758], [5.633, 5.203, 14.503], [7.103, 3.606, 12.719], [7.399, 6.802, 13.173], [8.246, 1.367, 5.615], [7.339, 0.71, 15.201], [8.867, 2.793, 7.816], [1.368, 2.442, 16.134], [2.251, 5.004, 8.69], [7.91, 5.144, 8.14], [1.133, 7.454, 12.707], [3.472, 9.816, 8.17], [10.303, 9.386, 9.684], [1.883, 1.945, 18.087], [0.145, 8.74, 19.628], [1.255, 8.876, 23.827], [2.942, 0.164, 18.095], [1.738, 5.104, 16.227], [5.576, 1.924, 20.008], [7.517, 5.338, 16.455], [6.498, 5.378, 23.83], [2.458, 7.13, 18.235], [3.004, 3.72, 18.133], [1.57, 7.126, 22.01], [9.313, 8.881, 23.777], [9.31, 5.385, 23.785], [7.863, 7.298, 17.82], [2.912, 8.927, 20.14], [5.35, 0.128, 23.398], [4.1, 3.635, 21.817], [7.942, 5.381, 22.308], [8.226, 8.773, 20.205], [4.213, 7.098, 19.541], [4.1, 0.128, 21.812], [6.826, 3.63, 22.014], [6.693, 5.284, 18.533], [6.825, 0.129, 22.014], [4.551, 2.61, 15.083], [4.056, 5.388, 23.775], [5.59, 3.652, 18.035], [4.343, 1.369, 12.989], [5.354, 3.63, 23.402], [4.405, 0.144, 19.592], [6.824, 7.13, 22.016], [4.337, 3.567, 19.743], [1.573, 0.128, 22.01], [9.352, 0.129, 21.824], [9.312, 1.879, 23.779], [6.499, 8.88, 23.83], [1.571, 3.632, 22.004], [2.688, 8.877, 22.294], [4.057, 8.88, 23.767], [9.33, -0.059, 19.693], [1.707, 9.112, 18.468], [0.108, 0.128, 23.405], [9.351, 3.632, 21.825], [5.35, 7.129, 23.402], [-0.131, 6.366, 17.941], [0.108, 3.628, 23.406], [8.112, 5.508, 20.098], [0.105, 7.126, 23.408], [0.903, 8.802, 16.617], [1.254, 5.374, 23.828], [0.175, 5.453, 20.171], [1.255, 1.881, 23.821], [5.135, 6.429, 17.816], [2.912, 1.916, 20.04], [6.933, 1.879, 18.345], [2.691, 5.379, 22.297], [7.94, 8.88, 22.306], [4.057, 1.88, 23.766], [9.402, 3.775, 19.778], [6.499, 1.879, 23.826], [9.15, 7.107, 15.594], [2.906, 5.34, 20.151], [7.942, 1.879, 22.304], [0.604, 6.924, 16.136], [2.689, 1.881, 22.292], [5.458, 0.575, 17.914], [8.511, 1.881, 20.146], [9.353, 7.126, 21.824], [5.429, 5.348, 20.081], [1.533, 5.226, 18.67], [9.43, 7.114, 19.691], [4.1, 7.128, 21.814], [6.681, 7.475, 15.554], [7.862, 3.708, 14.887], [6.488, 9.189, 17.44], [0.213, 0.691, 13.599], [10.349, 0.185, 15.805], [8.072, 3.677, 18.345], [0.241, 8.646, 12.146], [7.885, 6.802, 16.343], [1.03, 7.238, 14.262], [4.267, 4.546, 16.317], [8.155, 1.331, 13.914], [3.231, 0.348, 14.92], [4.965, 3.525, 12.865], [0.524, 3.33, 18.742], [4.406, 1.19, 14.513], [3.416, 5.421, 12.559], [2.331, 0.113, 12.696], [8.043, 0.173, 18.284], [8.123, 9.938, 15.722]]}, "run_times": ["melt and quench of 2 cells with the learned potential PET-MAD, 64 runs (163 atoms): 2,156 to 5,299 s each on 4 vCPUs (AMD EPYC, Intel Xeon).", "r²SCAN relaxation, 128 runs (163 atoms): 114 to 1,486 s each on 16 vCPUs (AMD EPYC, Intel Xeon).", "HSE06 single point, 4 runs (163 atoms): 415 to 686 s each on 16 vCPUs (AMD EPYC, Intel Xeon)."]}